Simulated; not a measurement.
{"formula": "CaEuPd4Tl2", "space_group": "P-6m2", "property": "Mössbauer parameters", "of": {"nucleus": "151Eu"}, "method": {"name": "r²SCAN", "program": "dft", "known_error": "In our tests its isomer shifts missed 26 measured ones by 1.3 mm/s on average, of a range of 14."}, "notes": ["The parameters are for atoms at rest. Velocities are for the γ ray of 21.54 keV. The coupling is eQVzz, for the ground level's tabulated quadrupole moment Q of +903 mb (Stone, IAEA, INDC(NDS)-0833, 2021).", "The isomer shift is against EuF₃, from the density at the nucleus by a straight line that is fitted to the measured shifts of 26 sites. It spreads the shifts of Eu(II) about half as widely again as they are measured. For Eu(III) it has held only in oxides and a fluoride. Beside Cl and Br, r²SCAN left that ion partly divalent, and its shift 4 mm/s too low. We haven't compared this nucleus's calculated couplings with measured ones.", "Spin–orbit coupling is left out, which can move the gradients at and beside Eu and Tl. In our tests it moved some heavy elements' by next to nothing, and Bi's in Bi₂Se₃ by over half.", "The gradients are those of the magnetic state, whose order, uneven filling of the orbitals or slight distortion can give a site a gradient or an asymmetry that the structure's symmetry forbids.", "In a metal, Eu that is really trivalent or of intermediate valence can come out too nearly divalent, with a shift that is several mm/s too low.", "The remaining notes are on the crystal's structure and ground state.", "r²SCAN puts Eu's filled 4f levels too high, which narrows the gap of a compound of divalent Eu or closes it, and its volume can be 5% too small. It also binds trivalent Eu too weakly, by about 0.6 eV for each Eu atom beyond its usual error, in our test against measurement.", "r²SCAN can choose the wrong magnetic order in a metal."], "caution": "The crystal's structure or ground state is in some doubt; see the notes after the results.", "structure": {"cell": {"a": 4.682, "c": 9.033}, "sites": [["Ca", "1a", 0, 0, 0], ["Eu", "1d", "1/3", "2/3", 0.5], ["Pd", "2g", 0, 0, 0.33], ["Pd", "2h", "1/3", "2/3", 0.1626], ["Tl", "2i", "2/3", "1/3", 0.2448]], "relaxed_in": "r²SCAN", "starting_structure": "a calculated one from the Open Quantum Materials Database"}, "values": {"sites": {"Eu": {"isomer_shift_mm_per_s": -6.1, "quadrupole_coupling_mm_per_s": -8.85, "Vzz_1e21_V_per_m2": -7.04, "asymmetry": 0, "Vzz_axis": "along c (towards a neighbouring Pd)"}}}, "ground_state": {"method": "r²SCAN", "program": "dft", "energy_above_hull_meV_per_atom": 12, "magnetic_order": "ferromagnetic", "kind_of_order_is_decided_in_this_method": false}, "notes_on_the_results": {"notes": ["No hyperfine field is given, since in our tests at Eu and Gd its contact part was 3 to 8 times the whole measured field.", "The remaining notes are on the crystal's structure and ground state.", "The magnetic order is undecided, since the lowest states are too close to rank with confidence.", "Spin–orbit coupling takes the ground state's density of states at the Fermi level from 0.54 to 0.68 per eV per atom."]}, "run_times": {"this_property": ["r²SCAN single point with electric field gradients, 3 runs (8 atoms, spin-polarised): from 58 s to 2.9 min (both of those: 1,372 k-points) on 16 vCPUs (AMD EPYC), summing to 5.1 min."]}}